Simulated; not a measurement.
{"formula": "Sr2GdRuO6", "space_group": "C2/m", "property": "Mössbauer parameters", "of": {"nucleus": "99Ru"}, "method": {"name": "r²SCAN", "program": "dft", "known_error": "In our tests its isomer shifts missed 11 measured ones by 0.06 mm/s on average, of a range of 1.9."}, "notes": ["The parameters are for atoms at rest. Velocities are for the γ ray of 89.4 keV. The coupling is eQVzz, for the excited level's tabulated quadrupole moment Q of +231 mb (Stone, IAEA, INDC(NDS)-0833, 2021).", "The hyperfine field rests on the calculated magnetic order, leaves out its orbital and dipolar parts, which can be as large, and isn't given as a value. In our tests on two oxides, with parallel spins, it was 0.9 and 2.9 times the measured one.", "The isomer shift is against Ru metal, from the density at the nucleus by a straight line that is fitted to the measured shifts of 11 sites. Four of those are complex ions, which we calculated in salts of our own choice. We haven't compared this nucleus's calculated couplings with measured ones.", "Spin–orbit coupling is left out, which can move the gradients at and beside Gd. In our tests it moved some heavy elements' by next to nothing, and Bi's in Bi₂Se₃ by over half.", "The gradients are those of the magnetic state, whose order, uneven filling of the orbitals or slight distortion can give a site a gradient or an asymmetry that the structure's symmetry forbids.", "The gradient at Ru depends on how its open d shell is filled, which spin–orbit coupling, left out here, can change. In our tests on four salts of Fe with nearly degenerate d orbitals, the splittings were mostly 1.6 to 3 times too large.", "The remaining notes are on the crystal's structure and ground state.", "A real form can lie above another if it is made at high pressure or temperature. DFT can also misrank two forms, as r²SCAN puts rutile above anatase, and hcp Co above bcc.", "r²SCAN can choose the wrong magnetic order, or give one to a crystal that really has none."], "caution": "The crystal's structure or ground state is in some doubt; see the notes after the results.", "values": {"sites": {"Ru": {"isomer_shift_mm_per_s": 0.08, "quadrupole_coupling_mm_per_s": 0.06, "Vzz_1e21_V_per_m2": 0.75, "asymmetry": 0.43, "Vzz_axis": "at 34° to its shortest bond (to O)", "contact_hyperfine_field_T": null}}}, "structure": {"cell": {"a": 9.981, "b": 5.8, "c": 5.873, "beta": 124.83}, "sites": [["Sr", "4i", 0.2463, 0, 0.7342], ["Gd", "2a", 0, 0, 0], ["Ru", "2d", 0, 0.5, 0.5], ["O", "4i", 0.27, 0, 0.1867], ["O", "8j", 0.0468, 0.2642, 0.317]], "relaxed_in": "r²SCAN", "starting_structure": "a calculated one from the Materials Project"}, "ground_state": {"method": "r²SCAN", "program": "dft", "energy_above_hull_meV_per_atom": 6, "magnetic_order": "antiferromagnetic"}, "notes_on_the_results": {"notes": ["At Ru the calculation gives a contact hyperfine field of size 49.9 T.", "By Löwdin's projections, Ru's d orbitals hold 5.92 electrons, and dxy + dx²−y² − (dxz + dyz)/2 − dz² is 0.00, with z along the axis of Vzz. These counts move charge from anions to cations, so they compare only between sites with like neighbours, and to about 0.03 electron. A positive imbalance makes Vzz more positive, but uneven p orbitals, which aren't counted, often outweigh it.", "The remaining notes are on the crystal's structure and ground state.", "The crystal lies 6 meV per atom above another structure of this formula, one from the Materials Project in space group P2_1/c.", "Without a U, the gap in r²SCAN of a compound with moments on an open d shell can be several times too narrow.", "The ground state leaves out spin–orbit coupling, which is strong on Ru, and can change or remove the moments, and with them the order and any gap."]}, "run_times": {"this_property": ["r²SCAN single point with electric field gradients (20 atoms, 150 k-points, spin-polarised): 92 s on 16 vCPUs (AMD EPYC).", "r²SCAN single point (20 atoms, 150 k-points, spin-polarised): 81 s on 16 vCPUs (AMD EPYC).", "Together these used 46 vCPU-minutes."]}}